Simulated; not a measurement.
{"formula": "Tl2Cu2SnS4", "space_group": "Ibam", "property": "the band gap in LAK, TASK, mTASK or HLE17, semilocal stand-ins for a hybrid", "method": {"name": "a meta-GGA made for gaps, starting from the crystal as relaxed in r²SCAN", "program": "VASP 6.6.1", "settings": {"functional": "mTASK"}, "run_in": "mTASK", "in_general": "Each meta-GGA is self-consistent on the ground state's structure and magnetic order, without spin–orbit coupling. In our tests against measured gaps, mean errors for s–p semiconductors and wide-gap insulators were: TASK +0.1 and −0.5 eV, mTASK +0.4 and +0.5, LAK −0.2 and −2.4, HLE17 −0.3 and −1.7, and r²SCAN −0.6 and −2.5. All were low for oxides with empty d shells, and TASK averaged −0.7 in oxides and fluorides. VASP gives the levels, and our own scripts find the band edges. Any check in GPAW calls Libxc through a wrapper of our own for LAK and HLE17, and makes some of its PAW files afresh.", "caveats": ["With Tl, Pb or Bi, mTASK's gaps lay 1.0 eV over the measured ones on average in our six tests, partly for want of spin–orbit coupling."]}, "notes": ["With Tl, Pb or Bi, mTASK's gaps lay 1.0 eV over the measured ones on average in our six tests, partly for want of spin–orbit coupling."], "structure": {"cell": {"a": 5.29, "b": 11.503, "c": 13.614}, "sites": [["Tl", "8j", 0.2364, 0.3789, 0], ["Cu", "8g", 0, 0.2748, 0.25], ["Sn", "4a", 0, 0, 0.25], ["S", "16k", 0.2328, 0.1308, 0.1448]], "relaxed_in": "r²SCAN", "starting_structure": "a measured one from the Crystallography Open Database"}, "values": {"band_gap_in_mTASK_in_eV": 0.99, "excess_of_the_least_direct_gap_over_the_band_gap_in_mTASK_in_eV": 0.3}, "notes_on_the_results": {"notes": ["Band gap in mTASK, by VASP, on the structure that r²SCAN gave: 0.99 eV, indirect, from a point near k = (0.35, 0, 0) to Γ. The least direct gap is 1.29 eV, at Γ. Here k is in the reciprocal axes of the conventional cell.", "Band gap in r²SCAN itself, by our DFT code in the ground state: 0.43 eV, indirect, from a point near k = (0.35, 0, 0) to Γ."]}, "run_times": {"this_calculation": ["VASP, mTASK ground state and band-edge search (18 atoms, 72 k-points): 41 min on 16 vCPUs (AMD EPYC)."]}}